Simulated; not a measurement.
{"formula": "MgAl2S4", "space_group": "R-3m", "property": "point defect", "of": {"defect": "Mg vacancy"}, "method": {"name": "HSE06 supercell at one k-point, with the atoms held where r²SCAN+rVV10 left them after a search in PBEsol, and corrected for its size", "program": "VASP 6.6.1, with our DFT code for the band gap and the permittivities, and pydefect 0.10.1 for the correction", "known_error": "This sort of defect wasn't checked systematically, but donors' levels deeper than 0.1 eV were 0.3 eV from measured ones on average, and anion vacancies' 0.5 eV; it binds localised holes less deeply than our study in r²SCAN, by up to 2 eV in the widest gaps."}, "notes": ["Charges from +2 to −2 were calculated, in a supercell of 49 atoms whose images lie 9.8 Å apart. There, at one mean-value k-point, away from Γ, VASP relaxed 20 defect structures with PBEsol, and then, with r²SCAN+rVV10, the best at each charge that the defect held. A relaxation stops, often at its first step in the second functional, once it is predicted to gain under 4 meV more in the first or 8 meV in the second, and that gain is counted. One that runs out of steps may have up to 50 meV left. The size correction (after Kumagai and Oba) uses a static permittivity of 5.8 to 8.6 by axis.", "VASP then ran HSE06 on six of the defect's structures and on the perfect cell, with the atoms held. Those are the states that were stable in r²SCAN or might become so, and the hybrid hasn't tested any other charge. The valence-band top is the perfect cell's highest level, moved by r²SCAN's step from its k-point to the true top, and the gap of 3.0 eV is HSE06's by our DFT code.", "Only the nearest neighbours are listed, so longer bonds may be left out.", "The remaining notes are on the crystal's structure and ground state.", "The gap in r²SCAN+rVV10 is typically 20 to 30% too narrow, by our tests."], "caution": "Some of these results are doubtful; see the notes after them.", "values": {"host_band_gap_eV": 2.98, "stable_charges": [2, 0, -2], "further_charges_may_be_stable": true, "transition_levels": [{"charges": "+2/0", "above_valence_band_eV": 0.43, "below_conduction_band_eV": 2.56}, {"charges": "0/-2", "above_valence_band_eV": 1.18, "below_conduction_band_eV": 1.8}]}, "structure": {"cell": {"a": 3.685, "c": 36.643}, "sites": [["Mg", "3a", 0, 0, 0], ["Al", "6c", 0, 0, 0.2369], ["S", "6c", 0, 0, 0.1224], ["S", "6c", 0, 0, 0.2957]], "relaxed_in": "r²SCAN+rVV10", "starting_structure": "a calculated one from the Materials Project"}, "ground_state": {"method": "r²SCAN+rVV10", "program": "our DFT code", "energy_above_hull_meV_per_atom": 38, "magnetic_order": "none"}, "notes_on_the_results": {"notes": ["As the Fermi level rises through the gap, the defect's charge goes from +2 to 0, then −2. (+2/0) lies 0.43 eV above the valence-band top and 2.56 eV below the conduction-band bottom. It takes more than one electron at once (negative U), and there the charge +1 lies 0.15 eV higher. (0/−2) lies 1.18 eV above the valence-band top and 1.80 eV below the conduction-band bottom. It takes more than one electron at once (negative U), and there the charge −1 lies 0.10 eV higher.", "Counting from the valence-band top, the study from r²SCAN+rVV10's energies, in the same gap, has (+2/+1) at 0.25 eV; (+1/0) at 0.50 eV; (0/−1) unsettled at 0.75 eV; (−1/−2) at 1.39 eV. That study's energy at a charge of −1 isn't plain r²SCAN's, whose self-interaction tends to spread a carrier. The trapped hole's energy is taken from its orbital, as calculated in the same structure without that carrier.", "At a charge of −2, its 6 nearest S (at first 2.54 Å away) move about 0.05 Å inwards. At a charge of 0, its 6 nearest S (at first 2.54 Å away) move by up to 0.1 Å outwards and 0.4 Å inwards, and two S have formed a bond of 2.12 Å. At a charge of +2, one S atom nearby moves 1.7 Å, and then has 2 S at 2.08 Å and 1 Al at 2.50 Å.", "With self-interaction taken out, the study in r²SCAN traps a hole 1.39 eV from the valence-band top, at a charge of −1. Methods can differ by half an eV or more on such a carrier, even on one structure.", "At a charge of +2 at least one starting structure didn't settle, or rearranged the whole cell, and is left out. At a charge of 0 or above, the vacancy's holes can bond the anions around it in many ways. So further starting structures brought those anions together, or moved one towards the empty site. The most promising new structures, if any, were also relaxed in r²SCAN+rVV10, and count where it finds them clearly lower. A still lower one isn't ruled out.", "The study in r²SCAN has these doubts, which the hybrid hasn't tested. With the Fermi level at the valence-band top, Al on Mg's site and a distant vacancy of Al together cost 2.0 eV less, so there this vacancy may turn into such a pair.", "HSE06 often makes so wide a gap too narrow, by a few tenths of an eV or, in the widest, by over 2 eV, so levels may lie further from one edge or both than is given, and one just inside the true gap may be missed.", "The remaining notes are on the crystal's structure and ground state.", "The crystal lies 38 meV per atom above another structure of this formula, a measured one (COD 1536643) in space group Pnma."]}, "run_times": {"this_property": ["Our DFT code, r²SCAN single point, 2 runs (7 atoms): 4 s (100 k-points) and 5 s (256 k-points) on 4 vCPUs (AMD EPYC).", "Our DFT code, r²SCAN single point with band energies, 2 runs (7 atoms, 100 k-points): 4 s (bands at 19 k-points) and 5 s (bands at 59 k-points) on 4 vCPUs (AMD EPYC).", "Our DFT code, HSE06 single point with band energies (7 atoms, 100 k-points, bands at 2 k-points): 28 s on 16 vCPUs (AMD EPYC).", "Our DFT code, r²SCAN single point with band energies (7 atoms, 128 k-points, bands at 4 k-points): 8 s on 4 vCPUs (AMD EPYC).", "Our DFT code, r²SCAN DFPT Γ-point phonons, permittivity and Born charges with their ground state (7 atoms, 121 k-points, further k-points of its own for the field's response): 15 s on 16 vCPUs (AMD EPYC).", "pydefect, finite-size charge corrections, 31 runs: 2 to 4 s each on 4 vCPUs (AMD EPYC), summing to 74 s.", "Its runs, timed or not, include those on the perfect crystal, and the semilocal search for the defect's structures."]}}